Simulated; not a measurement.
{"formula": "Ca3MnBr2Cl6", "space_group": "C2/m", "property": "orbital make-up of the electronic states", "method": {"name": "r²SCAN+U+rVV10 (U = 1.7 eV on Mn), with Löwdin's projections of the states", "program": "our DFT code", "known_error": "In our tests on eleven compounds of Cr to Ni, VASP's U, which acts on other orbitals than our DFT code's, gave the d states 1 to 9 points more of the valence edge, in one made the lowest empty state another band's, and moved the d states' centre up by up to 0.4 eV and the anion's p down by up to 0.6 in the five where those were compared, while another choice of orbitals often changes a share by 10 to 60% of itself."}, "notes": ["Our DFT code projects the states on free atoms' orbitals, made orthogonal by Löwdin's method, and our own script averages over energy, so counts and shares are approximate.", "A shell's centre is the mean energy of the middle 80% of its filled states, over all its element's atoms, and its marks are the means around their 10% and 90% points. Its count includes its share of the bonds, so a formally empty shell has one too.", "Energies are from the valence-band top, and states are counted down to −12 eV, or −17 for Br 4p and Cl 3p. A shell may have gaps between its marks, so its centre is a mean and needn't be a level. Weight in a distant band can pull a mark far out, and the centre too.", "The U lowers the filled states of the shell that it acts on and raises the empty ones, so these figures depend on its size.", "The shares of the highest filled and the lowest empty state are means over any states that are degenerate with them. Those within 0.3 eV can differ, since a flatter band nearby can outweigh that state.", "The rest of the states lies in shells that aren't named, such as most elements' outer s, or in no orbital, as between the atoms. Most metals' empty p shells aren't projected on, so their neighbours' counts and shares take in part of that weight.", "The empty d shell of Ca is projected on for the shares, and not for the counts.", "The d shell of Ca is wide enough to take in part of the neighbours' states, so its weight in the filled states can be too high.", "These states are calculated without spin–orbit coupling, which would split Br 4p.", "The remaining notes are on the crystal's structure and ground state.", "In our tests on five chlorides and bromides, the gap in r²SCAN with a U was up to 1.5 eV too narrow.", "r²SCAN+U+rVV10 can choose the wrong magnetic order, or give one to a crystal that really has none."], "caution": "The crystal's structure or ground state is in some doubt; see the notes after the results.", "values": {"filled_shells": {"Mn 3d": {"electrons_per_atom": 5.2, "centre_eV": -2.64, "lower_mark_eV": -3.7, "upper_mark_eV": -0.5}, "Br 4p": {"electrons_per_atom": 5.7, "centre_eV": -1.37, "lower_mark_eV": -2.4, "upper_mark_eV": -0.6}, "Cl 3p": {"electrons_per_atom": 5.7, "centre_eV": -1.97, "lower_mark_eV": -3.3, "upper_mark_eV": -0.8}}, "shares_within_0.3_eV_of_the_valence_band_top_percent": {"Cl 3p": 58, "Mn 3d": 30, "Br 4p": 9, "Ca 3d": 2, "the rest": 2}, "shares_within_0.3_eV_of_the_conduction_band_bottom_percent": {"Mn 3d": 67, "Ca 3d": 20, "Cl 3p": 2, "the rest": 11}, "shares_of_the_highest_filled_state_percent": {"Cl 3p": 59, "Mn 3d": 30, "Br 4p": 9, "Ca 3d": 1, "the rest": 1}, "shares_of_the_lowest_empty_state_percent": {"Mn 3d": 41, "Ca 3d": 41, "Cl 3p": 1, "the rest": 17}, "other_spins_edge_below_the_valence_band_top_eV": 0.47, "other_spins_edge_above_the_conduction_band_bottom_eV": 0.01, "top_and_bottom_have_opposite_spins": true}, "structure": {"cell": {"a": 13.657, "b": 7.864, "c": 6.107, "beta": 92.87}, "sites": [["Ca", "2a", 0, 0, 0], ["Ca", "4f", 0.25, 0.25, 0.5], ["Mn", "2d", 0, 0.5, 0.5], ["Br", "4i", 0.1809, 0, 0.7897], ["Cl", "4i", 0.3399, 0, 0.2766], ["Cl", "8j", 0.0738, 0.2603, 0.2653]], "relaxed_in": "r²SCAN+U+rVV10 (U = 1.7 eV on Mn)", "starting_structure": "a calculated one from the Alexandria database"}, "ground_state": {"method": "r²SCAN+U+rVV10", "program": "our DFT code", "energy_above_hull_meV_per_atom": 48, "magnetic_order": "ferromagnetic", "kind_of_order_is_decided_in_this_method": false}, "notes_on_the_results": {"notes": ["The remaining notes are on the crystal's structure and ground state.", "The magnetic order is undecided, since the lowest states are too close to rank with confidence."]}, "run_times": {"this_property": ["Our DFT code, r²SCAN+U+rVV10 single point with density of states, 2 runs (12 atoms, 4×4×4 k-mesh, 576-point k-mesh for the density of states, spin-polarised): 31 to 52 s each on 16 vCPUs (AMD EPYC).", "Of these, the runs added for the analysis of the shells (methods run: r²SCAN+U+rVV10) used 8.3 vCPU-minutes.", "Of these, the runs added for the analysis of the band edges (methods run: r²SCAN+U+rVV10) used 14 vCPU-minutes.", "A calculation may also rest on runs that weren't added for it."]}}